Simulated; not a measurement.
{"formula": "Mg14CdZnO16", "space_group": "Pmmm", "property": "Seebeck coefficient against doping and temperature", "of": {"carriers": "holes"}, "method": {"name": "Boltzmann equation at a constant relaxation time, on r²SCAN's bands with spin–orbit coupling", "program": "The DFT code and BoltzTraP2 26.3.1", "known_error": "In our only tests with gaps over 1 eV in r²SCAN, on three oxides and TiCoSb, whose gaps reach 2.2 eV, it fell short of all 14 measured coefficients, typically by a third. Our checks add no k-points between the lines that a note describes, so a value can occasionally be off by several times what they show, above all where many bands cross near an edge, as in a supercell."}, "notes": ["But for a few atoms, the crystal's cell is nearly 16 copies of a smaller one. The smaller cell's bands and phonon branches are folded into this one's zone, so a gap may be direct, or a state or mode lie at Γ, only by that folding.", "Each mass is that of one parabolic band with as many holes and the same conductivity or Seebeck coefficient.", "While one sign of carrier conducts, the coefficient depends on how the relaxation time changes with energy, and not on its length. The second set of values has scattering in proportion to the density of states, which in doped crystals missed measurements by more, nearly always falling short, and sometimes had the wrong sign.", "The highest power factor is sought among the dopings of 10¹⁷ to 10²¹ per cm³ that give the coefficient the carriers' own sign, and leave the Fermi level within 0.5 eV of the gap.", "Doping only moves the Fermi level in the static crystal's bands, which is crude at 10²¹ per cm³. Phonon drag and polarons are left out, and whether the crystal can be so doped or so heated isn't calculated.", "The remaining notes are on the crystal's structure and ground state.", "The gap in r²SCAN is typically 20 to 30% too narrow, by our tests."], "caution": "Some of these results are doubtful; see the notes after them.", "values": {"net_doping_per_cm3": [1e+18, 1e+19, 1e+20, 1e+21], "seebeck_coefficient_microvolt_per_K": {"300 K": [529, 330, 135, 16], "600 K": [588, 390, 192, 31], "900 K": [622, 424, 226, 45]}, "seebeck_coefficient_with_scattering_by_density_of_states_microvolt_per_K": {"300 K": [527, 328, 132, 9], "600 K": [583, 385, 187, 18], "900 K": [614, 416, 217, 27]}, "seebeck_coefficient_by_axis_microvolt_per_K": {"a": {"300 K": [529, 331, 135, 17], "600 K": [589, 390, 193, 35], "900 K": [624, 425, 227, 51]}, "b": {"300 K": [529, 330, 135, 15], "600 K": [588, 389, 191, 27], "900 K": [620, 422, 224, 37]}, "c": {"300 K": [508, 312, 132, 135], "600 K": [691, 496, 332, 238], "900 K": [937, 739, 547, 256]}}, "conductivity_over_relaxation_time_1e18_per_ohm_m_s": {"300 K": [0.037, 0.37, 3.7, 30], "600 K": [0.036, 0.36, 3.6, 29], "900 K": [0.035, 0.35, 3.4, 28]}, "conductivity_over_relaxation_time_by_axis_1e18_per_ohm_m_s": {"a": {"300 K": [0.057, 0.57, 5.7, 48], "600 K": [0.056, 0.56, 5.5, 47], "900 K": [0.054, 0.54, 5.4, 46]}, "b": {"300 K": [0.054, 0.54, 5.3, 42], "600 K": [0.052, 0.52, 5.2, 41], "900 K": [0.051, 0.5, 5.0, 39]}, "c": {"300 K": [1.2e-06, 1.2e-05, 0.00011, 0.01], "600 K": [1.3e-06, 1.3e-05, 0.00014, 0.022], "900 K": [3.6e-06, 3.7e-05, 0.00043, 0.039]}}, "fermi_level_below_the_valence_band_top_eV": {"300 K": [-0.11, -0.05, 0.03, 0.37], "600 K": [-0.25, -0.13, 0.01, 0.37], "900 K": [-0.41, -0.23, -0.03, 0.36]}, "conductivity_mass_in_electron_masses": {"300 K": [0.76, 0.76, 0.77, 0.94], "600 K": [0.78, 0.78, 0.79, 0.96], "900 K": [0.81, 0.81, 0.82, 1.0]}, "seebeck_mass_in_electron_masses": {"300 K": [1.3, 1.3, 1.1, 0.53], "600 K": [1.0, 1.0, 0.97, 0.52], "900 K": [0.9, 0.9, 0.86, 0.5]}, "highest_power_factor_over_relaxation_time_1e10_W_per_m_K2_s": {"300 K": 7.0, "600 K": 13, "900 K": 19}, "doping_at_that_power_factor_per_cm3": {"300 K": 7e+19, "600 K": 1e+20, "900 K": 2e+20}, "seebeck_coefficient_at_that_power_factor_microvolt_per_K": {"300 K": 170, "600 K": 170, "900 K": 173}, "gap_of_these_bands_eV": 3.12}, "structure": {"cell": {"a": 4.261, "b": 8.492, "c": 8.517}, "sites": [["Mg", "1a", 0, 0, 0], ["Mg", "1e", 0, 0.5, 0], ["Mg", "2o", 0.5, 0.2507, 0], ["Mg", "2p", 0.5, 0.2558, 0.5], ["Mg", "2s", 0.5, 0, 0.2448], ["Mg", "2t", 0.5, 0.5, 0.2494], ["Mg", "4u", 0, 0.2529, 0.2471], ["Cd", "1c", 0, 0, 0.5], ["Zn", "1g", 0, 0.5, 0.5], ["O", "1b", 0.5, 0, 0], ["O", "1d", 0.5, 0, 0.5], ["O", "1f", 0.5, 0.5, 0], ["O", "1h", 0.5, 0.5, 0.5], ["O", "2m", 0, 0.2517, 0], ["O", "2n", 0, 0.264, 0.5], ["O", "2q", 0, 0, 0.2352], ["O", "2r", 0, 0.5, 0.2429], ["O", "4v", 0.5, 0.2497, 0.251]], "relaxed_in": "r²SCAN", "starting_structure": "a calculated one from the Alexandria database"}, "ground_state": {"method": "r²SCAN", "program": "dft", "energy_above_hull_meV_per_atom": 37, "magnetic_order": "none"}, "notes_on_the_results": {"notes": ["The bands have a gap of 3.12 eV, against a gap of 3.12 eV without spin–orbit coupling.", "Within 0.3 eV of their top, the valence bands have maxima at the zone-boundary point k = (0.5, 0, 0.5) (one valley). Here k is in the reciprocal axes of the conventional cell. Valleys with a barrier of under 15 meV between them count as one. Where two bands cross, the interpolation can make the crossing look like a valley.", "The sums count the calculated bands' states within 1.2 eV of the band edges, with BoltzTraP2's limit on the Fermi function's argument (fd._FD_XMAX) set to 60. For the second set, our script finds the mean squared velocity at each energy in bins of 0.005 meV, on up to eight randomly shifted k-meshes.", "BoltzTraP2 interpolated the bands from 362 k-points that symmetry leaves distinct, and misses further points near the edges by about 1 meV. The crystal's lattice planes lie up to 8.5 Å apart, so each k-point near a band edge was put on a line of 12 across the zone, at right angles to those planes. As a check, the sums were repeated with lines of half as many, and with a Fourier series that is smoother from one line to the next, each time with other random shifts. That changes the given tables of Seebeck coefficients and conductivities by 4% or less, with a coefficient's size taken as at least 86 μV/K and at most 500.", "The values without an axis are for grains of all orientations side by side. It can conduct under 5% as well along c as it does at best, so the coefficient there is of little use."]}, "run_times": {"this_property": ["r²SCAN+SOC single point with band energies, 3 runs (32 atoms, 32 k-points): from 63 s (bands at 28 k-points) to 86 s (bands at 107 k-points) on 16 vCPUs (AMD EPYC), summing to 3.8 min.", "r²SCAN+SOC single point with band energies, 2 runs (32 atoms, 32 k-points): 66 s (bands at 80 k-points) and 75 s (bands at 79 k-points) on 16 vCPUs (Intel Xeon).", "BoltzTraP2, band interpolation and Boltzmann transport, 3 runs (32 atoms, 4 bands): from 8 s (362 irreducible k-points) to 10 s (282 irreducible k-points) on 4 vCPUs (AMD EPYC), summing to 27 s.", "BoltzTraP2, band interpolation and search for valleys (32 atoms, 4 bands, 209 irreducible k-points): 2 s on 4 vCPUs (AMD EPYC).", "Together these used 1.7 vCPU-hours."]}}